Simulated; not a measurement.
{"formula": "TaVIr2", "space_group": "P4/mmm", "property": "magnetic moments under pressure", "method": {"name": "r²SCAN, from cells of slightly less and more volume with the shape and atoms relaxed, at 0 K", "program": "dft", "known_error": "In our tests of r²SCAN on three strongly magnetic metals, the net moment's fall with pressure was within 12% of the measured one in two of them, but three times too small in YFe₂, and in 29 crystals whose d ln m/d ln V was 1 or more, another meta-GGA found no magnetic order in half, and typically differed by a factor of two in the rest."}, "notes": ["The values leave out spin–orbit coupling.", "The remaining notes are on the crystal's structure and ground state.", "r²SCAN can give a metal moments that are too large, or that the real one lacks, and can choose the wrong order."], "caution": "The crystal's structure or ground state is in some doubt; see the notes after the results.", "values": {"log_moment_slope_with_log_volume": 2.65, "hydrostatic_bulk_modulus_GPa": 290}, "structure": {"cell": {"a": 2.828, "c": 7.383}, "sites": [["Ta", "1a", 0, 0, 0], ["V", "1b", 0, 0, 0.5], ["Ir", "2h", 0.5, 0.5, 0.271]], "relaxed_in": "r²SCAN", "starting_structure": "a calculated one from the Alexandria database"}, "ground_state": {"method": "r²SCAN", "program": "dft", "energy_above_hull_meV_per_atom": 36, "magnetic_order": "antiferromagnetic"}, "notes_on_the_results": {"notes": ["With 2% less and more volume (steps of 0.02 in ln V), and the shape and atoms relaxed, in the same magnetic order, the pressure changes by +6.06 and −5.53 GPa, which is a bulk modulus of 290 GPa. Each 1% of volume changes a by 0.35% and c by 0.30%.", "The integral of the spin density's size, which is 0.28 μB per atom, changes by −5.10% when squeezed and by +5.52% when stretched, so d ln m/d ln V is 2.65.", "The remaining notes are on the crystal's structure and ground state.", "In its magnetic order, a distortion shifts atoms by up to 0.04 Å, which is averaged out in the structure that is given."]}, "run_times": {"this_property": ["r²SCAN relaxation in a fixed cell, 8 runs (16 atoms, 390 k-points, spin-polarised): from 90 s (2 steps) to 2.4 min (4 steps) on 16 vCPUs (Intel Xeon), summing to 15 min."]}}